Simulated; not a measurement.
{"formula": "Sr2Pd12Ge7", "space_group": "P-6", "property": "electric field gradients and quadrupole couplings", "method": {"name": "r²SCAN", "program": "our DFT code", "known_error": "In our tests on 74 crystals, 83 quadrupole couplings of various elements lay typically 10% from the measured ones, and within 25% four times in five, though small ones can be far off."}, "notes": ["The gradients are for atoms at rest. Vzz is the tensor's principal value of largest size. A coupling is the size of eQVzz/h, for the isotope's tabulated quadrupole moment Q (Stone, IAEA, INDC(NDS)-0833, 2021). A site's number counts its element's sites in the structure's order."], "caution": "Some of these results are doubtful; see the notes after them.", "structure": {"cell": {"a": 10.243, "c": 3.927}, "sites": [["Sr", "1a", 0, 0, 0], ["Sr", "1d", "1/3", "2/3", 0.5], ["Pd", "3j", 0.1055, 0.3917, 0], ["Pd", "3j", 0.3946, 0.214, 0], ["Pd", "3k", 0.0474, 0.7664, 0.5], ["Pd", "3k", 0.5358, 0.104, 0.5], ["Ge", "1e", "2/3", "1/3", 0], ["Ge", "3j", 0.0681, 0.6171, 0], ["Ge", "3k", 0.2641, 0.0412, 0.5]], "relaxed_in": "r²SCAN", "starting_structure": "a calculated one from the Alexandria database"}, "values": {"sites": {"Sr1": {"Vzz_1e21_V_per_m2": 1.24, "asymmetry": 0.0, "isotope": "87Sr", "quadrupole_coupling_size_MHz": 9.14, "highest_NQR_line_MHz": 1.52}, "Sr2": {"Vzz_1e21_V_per_m2": -0.31, "asymmetry": 0.0, "isotope": "87Sr", "quadrupole_coupling_size_MHz": 2.31, "highest_NQR_line_MHz": 0.385}, "Pd1": {"Vzz_1e21_V_per_m2": 3.24, "asymmetry": 0.52, "isotope": "105Pd", "quadrupole_coupling_size_MHz": 51.7, "highest_NQR_line_MHz": 14.8}, "Pd2": {"Vzz_1e21_V_per_m2": -2.57, "asymmetry": 0.49, "isotope": "105Pd", "quadrupole_coupling_size_MHz": 40.9, "highest_NQR_line_MHz": 11.8}, "Pd3": {"Vzz_1e21_V_per_m2": -3.53, "asymmetry": 0.38, "isotope": "105Pd", "quadrupole_coupling_size_MHz": 56.3, "highest_NQR_line_MHz": 16.4}, "Pd4": {"Vzz_1e21_V_per_m2": -3.06, "asymmetry": 0.77, "isotope": "105Pd", "quadrupole_coupling_size_MHz": 48.9, "highest_NQR_line_MHz": 13.4}, "Ge1": {"Vzz_1e21_V_per_m2": 8.07, "asymmetry": 0.0, "Vzz_axis": "along c", "isotope": "73Ge", "quadrupole_coupling_size_MHz": 38.3, "highest_NQR_line_MHz": 6.38}, "Ge2": {"Vzz_1e21_V_per_m2": -5.53, "asymmetry": 0.68, "Vzz_axis": "at right angles to c", "isotope": "73Ge", "quadrupole_coupling_size_MHz": 26.2, "highest_NQR_line_MHz": 4.2}, "Ge3": {"Vzz_1e21_V_per_m2": -1.64, "asymmetry": 0.36, "Vzz_axis": "at right angles to c", "isotope": "73Ge", "quadrupole_coupling_size_MHz": 7.76, "highest_NQR_line_MHz": 1.28}}}, "ground_state": {"method": "r²SCAN", "program": "our DFT code", "energy_above_hull_meV_per_atom": 8, "magnetic_order": "none"}, "notes_on_the_results": {"notes": ["At Ge3, a coarser mesh of k-points changes the gradient by 7%.", "By Löwdin's projections, Ge1's p orbital along the axis of Vzz holds 0.86 electrons, and the two across it 0.91 each on average; Ge2's p orbital along the axis of Vzz holds 1.01 electrons, and the two across it 0.93 each on average; Ge3's p orbital along the axis of Vzz holds 0.99 electrons, and the two across it 0.95 each on average. These counts move charge from anions to cations, so they compare only between sites with like neighbours, and to about 0.03 electron. In our tests an imbalance of under 0.2 electron followed the gradient poorly.", "The gradient at Pd1, Pd2, Pd3 and Pd4 is what is left of large parts that cancel. In our repeats of gradients over 0.3 × 10²¹ V/m² that passed our other checks, our DFT code's and VASP's sizes differed by over a quarter at 3 of 36 sites of Pd and 12 of 55 of Pt.", "At Sr1, Sr2, Pd1, Pd2, Pd3 and Pd4, a coarser mesh of k-points may change the gradient by up to a quarter, or by 0.04 × 10²¹ V/m² where it is small."]}, "run_times": {"this_property": ["Our DFT code, r²SCAN single point with electric field gradients, 2 runs (21 atoms): 15 s (325 k-points) and 53 s (784 k-points) on 16 vCPUs (AMD EPYC).", "Our DFT code, r²SCAN single point (21 atoms, 325 k-points): 59 s on 16 vCPUs (Intel Xeon).", "Together these used 34 vCPU-minutes."]}}